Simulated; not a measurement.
{"formula": "BaTe", "space_group": "P6_3/mmc", "property": "effective masses", "method": {"name": "r²SCAN+rVV10 without spin–orbit coupling or phonons, as the bare bands' conductivity masses, averaged over each edge's carriers at 300 K", "program": "The DFT code and BoltzTraP2 26.3.1", "known_error": "In our tests against HSE06 with spin–orbit coupling, r²SCAN's mean masses were 8% off for the electrons of 12 semiconductors and 13% off for the holes of nine, which were mostly too light."}, "notes": ["A carrier's mass is the harmonic mean over directions.", "The distance to the next band is the least at one k-point, among the states within 0.1 eV of the edge.", "Spin–orbit coupling on its heavy atoms can change the masses markedly.", "Spin–orbit coupling splits a degenerate valence top, and can make the holes' density-of-states mass lighter.", "The remaining notes are on the crystal's structure and ground state.", "The gap in r²SCAN+rVV10 is typically 20 to 30% too narrow, by our tests.", "With spin–orbit coupling a gap in r²SCAN+rVV10 is usually too narrow, so it needn't be nearer the real one than the gap without."], "values": {"electron_mass_mₑ": 0.46, "electron_masses_by_direction_mₑ": {"in the ab plane": 0.43, "along c": 0.51}, "electron_density_of_states_mass_mₑ": 1.1, "effective_density_of_conduction_states_at_300_K_per_cm3": 3e+19, "conduction_bottom_at": "M", "distance_to_the_next_conduction_band_eV": 1.24, "hole_mass_mₑ": 0.72, "hole_masses_by_direction_mₑ": {"in the ab plane": 0.72, "along c": 0.71}, "hole_density_of_states_mass_mₑ": 1.1, "effective_density_of_valence_states_at_300_K_per_cm3": 2.8e+19, "valence_top_at": "Γ", "distance_to_the_next_valence_band_eV": 0.0}, "structure": {"cell": {"a": 4.859, "c": 8.538}, "sites": [["Ba", "2a", 0, 0, 0], ["Te", "2c", "1/3", "2/3", 0.25]], "relaxed_in": "r²SCAN+rVV10", "starting_structure": "a calculated one from the Alexandria database"}, "ground_state": {"method": "r²SCAN+rVV10", "program": "dft", "energy_above_hull_meV_per_atom": 81, "magnetic_order": "none"}, "notes_on_the_results": {"notes": ["Two bands meet at the valence top, to within 5 meV.", "The remaining notes are on the crystal's structure and ground state.", "The crystal lies 81 meV per atom above another structure of this formula, a measured one (COD 9008602) in space group Fm-3m."]}, "run_times": {"this_property": ["r²SCAN+rVV10 single point with band energies, 4 runs (4 atoms, 75 k-points): from 6 s (bands at 37 k-points) to 12 s (bands at 154 k-points) on 4 vCPUs (Intel Xeon), summing to 36 s.", "r²SCAN+rVV10 single point with band energies, 2 runs (4 atoms, 75 k-points, bands at 320 k-points): 4 s each on 16 vCPUs (AMD EPYC).", "BoltzTraP2, band interpolation and Boltzmann transport (4 atoms, 4 bands, 399 irreducible k-points): 25 s on 4 vCPUs (AMD EPYC).", "Together these used 6.2 vCPU-minutes."]}}